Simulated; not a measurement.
{"formula": "Ba3YIr2O9", "space_group": "P6_3/mmc", "property": "magnetic ordering temperature, exchange couplings and magnons", "method": {"name": "r²SCAN linear response, with a classical Monte Carlo", "program": "The DFT code and UppASD 6.0.2"}, "notes": ["These values belong to the calculated collinear order, which may well not be the real one, and another order would have others.", "The spins are turned slightly, with all the electrons free to relax, and the energy is mapped on E = −Σ J e·e over pairs of unit vectors, so a positive J favours parallel spins.", "The Curie–Weiss temperature is much rougher than an ordering temperature, and can have the wrong sign where couplings compete.", "A coupling's neighbours are the number of such pairs that an atom of its first site has, on average.", "The values leave out spin–orbit coupling.", "The remaining notes are on the crystal's structure and ground state.", "Without a U, r²SCAN can turn an insulating oxide or halide with moments into a metal.", "r²SCAN can give a metal moments that are too large, or that the real one lacks, and can choose the wrong order."], "caution": "Some of these results are doubtful; see the notes after them.", "values": {"curie_temperature_K": 17, "mean_field_temperature_K": 34, "curie_weiss_temperature_K": 34, "model_keeps_the_order": true, "magnon_bandwidth_meV": 78, "mean_spins_with_what_they_induce_μB": {"Ir": 0.41}, "chief_couplings": [{"pair": "Ir–Ir", "distance_Å": 2.48, "neighbours": 1, "J_meV": 4.53}, {"pair": "Ir–Ir", "distance_Å": 5.88, "neighbours": 3, "J_meV": 1.12}, {"pair": "Ir–Ir", "distance_Å": 5.88, "neighbours": 6, "J_meV": 0.61}, {"pair": "Ir–Ir", "distance_Å": 6.39, "neighbours": 6, "J_meV": 0.05}, {"pair": "Ir–Ir", "distance_Å": 8.03, "neighbours": 6, "J_meV": -0.17}, {"pair": "Ir–Ir", "distance_Å": 8.32, "neighbours": 3, "J_meV": -0.41}, {"pair": "Ir–Ir", "distance_Å": 9.95, "neighbours": 6, "J_meV": -0.14}]}, "structure": {"cell": {"a": 5.885, "c": 14.542}, "sites": [["Ba", "2b", 0, 0, 0.25], ["Ba", "4f", "1/3", "2/3", 0.0926], ["Y", "2a", 0, 0, 0], ["Ir", "4f", "1/3", "2/3", 0.6648], ["O", "6h", 0.5086, 0.0172, 0.25], ["O", "12k", 0.1766, 0.3532, 0.5873]], "relaxed_in": "r²SCAN", "starting_structure": "a calculated one from the Materials Project"}, "ground_state": {"method": "r²SCAN", "program": "dft", "energy_above_hull_meV_per_atom": 0, "magnetic_order": "ferromagnetic", "kind_of_order_is_decided_in_this_method": false}, "notes_on_the_results": {"notes": ["No d or f shell in it has a moment of over 0.25 μB, so the model takes the atoms with the largest moments for its spins. Such moments needn't act as rigid spins, so its temperatures may be far off.", "An oxide or a halide without a gap is often a false metal, whose couplings can be far from the real crystal's.", "In this calculation it is a metal.", "All of one atom's couplings add up to: Ir +8.73 meV. The model fades them out between 12 and 24 Å, and each sum is of the faded ones, though the chief couplings are given whole.", "In the model this order is stable against every small turn, so no spiral, canting or other order lies lower.", "Moments this small change their size as they turn, which the model leaves out, so the temperatures may be wrong by a factor of two or more. Couplings that oppose this order cancel 32% of those that favour it. The Monte Carlo's figure is sensitive to errors in that share.", "The magnons are from linear spin-wave theory without anisotropy, and the stiffness D of ħω = Dq² is 77 meV Å², the geometric mean of three principal values that run from 57 to 89. That is an exchange stiffness A of 0.11 pJ/m. But the long waves depend too much on distant couplings for that to be given as a value. The higher magnons would be broadened by the electrons' spin flips. The model holds these small moments at a fixed size, so its magnons may be far off.", "The response is on a k-mesh of 324 points, with a smearing of 0.1 eV.", "A metal's distant couplings converge slowly. In our test on 142 metals of up to 16 atoms, by the force theorem, a k-mesh 1.5 times as fine, with the couplings faded out by 36 Å, changed the mean-field temperature by a median 1%. It changed those stiffnesses and magnon speeds that we would give as values by a median 3%, and one in ten by over 14%, and it reversed the order's stability against small turns in 9 of the metals.", "The remaining notes are on the crystal's structure and ground state.", "The magnetic order is undecided, since the lowest states are too close to rank with confidence.", "Spin–orbit coupling takes the ground state's density of states at the Fermi level from 0.29 to 0.36 per eV per atom."]}, "run_times": {"this_property": ["r²SCAN single point with exchange couplings (30 atoms, 324 k-points, spin-polarised): 7.3 min on 16 vCPUs (Intel Xeon).", "UppASD, classical Heisenberg Monte Carlo temperature scan with the model's ground state and spin waves (4 spins and 1,048 couplings per cell, supercells of some thousands of spins): 4.9 min on 2 vCPUs (Intel Xeon).", "Together these used 2.1 vCPU-hours."]}}